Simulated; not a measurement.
{"film": "amorphous Ga₂O₃", "defect": "one added H", "method": "Plane-wave PAW DFT in VASP 6.6.1, with the potentials In_d, Ga_d_GW, Zn, O and H, at 450 eV, in a periodic amorphous cell of about 72 metal atoms, made self-consistent at the one k-point (¼, ¼, ¼). Each run begins with a rough one in PBEsol, which in a charged cell gives a BRMIX warning, as it starts from neutral atoms. Every run is a single point at a structure that r²SCAN relaxed in our DFT code, in a cell that a learned potential had quenched. A defect's structure is a minimum from a search about one site. It needn't be the lowest there, nor its charge the stable one. The cell has one defect for about 100 O, and a uniform background cancels any charge. Its O are matched to the perfect film's by the least movement, which also names any vacant site, and a distance from the defect is from the nearest of that site and its H. r²SCAN and LAK are meta-GGAs, and HSE06 is a screened hybrid. A quadrupole coupling, as NMR sees it, is C_Q = eQV_zz/h, where V_zz is the largest principal value in size of the electric field gradient at the nucleus, with the atoms at rest and no spin. η is that tensor's asymmetry, from 0 to 1, and near 1 the sign of C_Q means little. Q is 2.85783 for ²H, −25.58 for ¹⁷O, 772 for ¹¹⁵In, 107 for ⁷¹Ga and 122 for ⁶⁷Zn, in mb (Pyykkö, Mol. Phys. 116, 1328, 2018), the last good to 8%. The cores are frozen, so their polarisation is left out. The atoms described are any H, any hydroxyl's O, the nearest metal to any H on metal and, where electrons are trapped, the nearby metal or pair of metals whose spheres gain most s electrons in r²SCAN. Beside an H, those must also match the metals that hold the electrons in our DFT code. If that leaves no O or no metal, the most changed one is added, which is that within 4 Å whose 1s level the defect moves most, up or down. In, Ga and Zn count as bonded to O within 2.65, 2.35 and 2.5 Å, and to H within 2.45, 2.2 and 2.25, and H to O within 1.3.", "film's_making": "The film is modelled by 8 cubic, periodic and stoichiometric cells of 180 atoms, with no surface and no hydrogen of their own. A learned potential cooled each from a melt, at 10 K/ps from 1,900 to 700 K, at no pressure. r²SCAN relaxed the cells to zero pressure, though a cube keeps a shear stress of about 1 GPa, and aged them: it put a vacancy (neutral, and +2) or a proton at each O, or a hydride beside each metal atom, relaxed, undid that and relaxed again, and kept any form that was over 0.04 eV lower with no O–O or metal–metal bond. A wider search can still find lower ones. A sputtered or ALD film isn't made so, and its structure may differ.", "known_errors": "Against PySCF's r²SCAN with all electrons in 11 small molecules, the gradients at In, Ga and Zn were on average 10 to 12% too small with the usual potentials, and 2 to 4% with semicore ones, which free the next s and p shells. With either they were about 4% too small at O, and 3% too large at H. In four cells of amorphous InGaZnO₄, semicore potentials raised In's by 10%, Ga's by 9% and Zn's by 4%. No value here is corrected for that. In five defects' cells with the usual potentials, a cutoff of 600 eV or four k-points moved an element's in r²SCAN by under 1% on average. No larger cell was tried, and no second code has repeated a film.", "lab_check": "Against seven measured couplings of Zn, Ga and O in crystalline oxides and hydroxides, r²SCAN's median miss was 20%, which misses our bar of 15%, LAK's 20% and HSE06's 18%. r²SCAN's were 20 to 26% too small at three Ga, 43% at the one Zn, and up to 17% too large at three O. With semicore potentials, which we tried afterwards, its median miss was 18%. We found none at In or H, or in a film.", "series": "Quadrupole couplings: added H atoms in amorphous Ga₂O₃", "cell": {"name": "cell 6, site 102", "atoms_with_no_defect": "Ga72 O108", "side_Å": 12.91, "film's_density_g/cm³": 5.26}, "charge": "−1", "hydrogen_is": "a hydroxyl", "atoms_within_4_Å_of_the_defect_or_described_below,_by_their_numbers_in_this_cell,_xyz_in_Å": "H 180: 0.00 0.00 0.00; O 117: -0.66 -0.08 -0.70; Ga 70: -1.17 -1.95 -0.97; O 97: 0.50 -2.49 -0.34; Ga 18: -2.00 1.32 -1.04; O 133: 1.54 2.03 0.91; O 147: -1.01 2.67 -0.03; O 110: 1.73 0.00 -2.30; O 146: -2.21 -1.66 0.84; O 161: 2.80 -0.50 0.49; Ga 19: 0.03 0.15 -2.92; O 86: -0.57 1.17 2.65; Ga 26: 2.33 -1.73 -1.23; Ga 5: 0.74 3.07 -0.41; O 102: -1.21 1.50 -2.71; O 115: -2.97 1.36 0.70; O 88: -0.79 -1.48 -2.93; Ga 71: 1.19 1.71 2.69; Ga 39: -1.63 2.44 1.74; O 74: -3.25 -0.22 -1.49; Ga 68: 3.31 1.32 0.76; Ga 59: -3.41 -0.33 1.27; O 174: 1.07 2.74 -2.21; Ga 56: 2.60 1.61 -2.39; O 93: -0.72 -1.84 3.34; Ga 66: -1.39 -0.15 3.67", "about_this_form": ["A wider search in r²SCAN has since found a lower form at this site and charge.", "In r²SCAN this form's highest filled level lies over the conduction edge or within 0.3 eV of it, so in a larger cell the band may take its electrons.", "Its H is bonded as at charge +1, and metals nearby trap the two further electrons. Except in Ga-rich films with no In, such forms nearly always lie over their site's form at +1 in HSE06, even with the Fermi level at the conduction edge."], "nuclei": [{"nucleus": "²H of atom 180", "is": "a hydroxyl's H", "neighbours_(and_how_many_O_each_metal_has)": "nearest O at 0.966 and 2.57 Å; its O has Ga at 1.96 Å (5 O), Ga at 1.97 Å (6 O), Ga at 2.33 Å (5 O)", "C_Q_MHz": {"r²SCAN": 0.295, "LAK": 0.296, "HSE06": 0.297}, "η": {"r²SCAN": 0.05, "LAK": 0.05, "HSE06": 0.04}}, {"nucleus": "¹⁷O of atom 117", "is": "a hydroxyl's O", "neighbours_(and_how_many_O_each_metal_has)": "Ga at 1.96 Å (5 O), Ga at 1.97 Å (6 O), Ga at 2.33 Å (5 O); H at 0.966 Å", "from_the_defect_Å": 0.97, "in_the_perfect_film": "Ga at 1.91 Å (4 O), Ga at 1.95 Å (5 O), Ga at 1.97 Å (6 O), Ga at 2.28 Å (5 O)", "moved_from_there_Å": 0.15, "in_the_perfect_film_in_r²SCAN": {"C_Q_MHz": 3.87, "η": 0.83}, "C_Q_MHz": {"r²SCAN": -7.09, "LAK": -7.32, "HSE06": -7.05}, "η": {"r²SCAN": 0.67, "LAK": 0.61, "HSE06": 0.69}}, {"nucleus": "⁷¹Ga of atom 26", "is": "a metal with a share of the trapped electrons", "neighbours": "O at 2.11, 2.17 and 2.18 Å; nearest metal Ga at 3.08 Å", "from_the_defect_Å": 3.15, "in_the_perfect_film": "O at 1.83, 1.86, 1.89 and 1.91 Å; nearest metal Ga at 2.85 Å", "moved_from_there_Å": 1.61, "s_electrons_gained_in_r²SCAN": 0.33, "in_the_perfect_film_in_r²SCAN": {"C_Q_MHz": 27.4, "η": 0.35}, "C_Q_MHz": {"r²SCAN": 9.9, "LAK": 10.1, "HSE06": 9.9}, "η": {"r²SCAN": 0.76, "LAK": 0.87, "HSE06": 0.81}}], "other_atoms_within_4_Å": {"columns": "the atom (and its neighbours), its distance from the defect in Å, C_Q in MHz in the perfect film in r²SCAN, the same here in r²SCAN, LAK and HSE06, and η here in r²SCAN", "rows": ["Ga 70 (5 O) 2.48 -25.1 -23.5 -23.8 -24.3 0.15", "O 97 (Ga3) 2.57 5.82 5.52 5.12 5.67 0.59", "Ga 18 (6 O) 2.61 -11.4 -10.3 -10.4 -10.5 0.57", "O 133 (Ga3) 2.71 5.22 5.57 5.17 5.77 0.66", "O 147 (Ga3) 2.85 4.90 4.84 4.52 5.01 0.50", "O 110 (Ga3) 2.88 4.60 5.00 4.65 5.09 0.23", "O 146 (Ga3) 2.89 6.08 5.93 5.52 6.14 0.24", "O 161 (Ga3) 2.89 6.28 5.32 4.98 5.51 0.41", "Ga 19 (5 O) 2.92 19.2 26.1 26.4 27.2 0.41", "O 86 (Ga3) 2.96 5.99 5.67 5.22 5.92 0.37", "Ga 5 (4 O) 3.19 -13.5 -15.0 -14.9 -15.3 0.81", "O 102 (Ga3) 3.33 5.02 5.12 4.83 5.24 0.17", "O 115 (Ga4) 3.35 -2.03 -2.26 2.20 -2.32 1.00", "O 88 (Ga3) 3.37 5.61 5.65 5.29 5.86 0.34", "Ga 71 (4 O) 3.40 -18.3 -17.7 -17.5 -18.4 0.87", "Ga 39 (5 O) 3.41 -12.0 -11.7 -11.8 -12.0 0.90", "O 74 (Ga3) 3.58 4.46 3.97 3.72 4.17 0.62", "Ga 68 (5 O, was 6 O) 3.64 -16.0 17.6 18.0 18.2 0.34", "Ga 59 (4 O) 3.65 15.8 17.8 18.0 18.3 0.54", "O 174 (Ga3) 3.68 6.31 6.39 6.10 6.51 0.04", "Ga 56 (4 O) 3.88 -19.6 -18.8 -18.9 -19.6 0.57", "O 93 (Ga3) 3.88 3.84 3.80 3.52 3.95 0.57", "Ga 66 (4 O) 3.93 -16.7 -17.8 -17.9 -18.7 0.88"]}, "run_times": ["r²SCAN ground state, with core levels and field gradients, in VASP, 2 runs (180 to 181 atoms): 637 to 647 s each on 16 vCPUs (AMD EPYC, Intel Xeon).", "LAK ground state, with core levels and field gradients, in VASP (181 atoms): 656 s on 16 vCPUs (Intel Xeon).", "HSE06 ground state, with core levels and field gradients, in VASP (181 atoms): 3,061 s on 16 vCPUs (Intel Xeon)."]}